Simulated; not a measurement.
{"formula": "NaN3", "space_group": "C2/m", "property": "infrared spectrum", "method": {"name": "r²SCAN, from the harmonic vibrations at Γ and the Born charges", "program": "dft", "known_error": "In our tests of r²SCAN on 200 measured infrared and Raman lines of 41 crystals, half of the frequencies were within 1.6% and nine in ten within 7%, soft ones worst, but no intensity was compared with a measurement."}, "notes": ["Only a few kinds of bond are examined in naming a mode's motion, so it may also stretch others.", "The lines are at their harmonic, transverse frequencies. Stability away from Γ wasn't calculated. Intensities are areas, averaged over directions and for a mole of the formula as it's written. A relative one has the largest as 100, and is null where symmetry forbids the line. Brackets give the direction of the field that is absorbed. Only the main shares of the kinetic energy are given.", "The remaining notes are on the crystal's structure and ground state.", "r²SCAN makes azides too stable beside N₂. So an azide can seem stable though the real one would release energy by giving off N₂.", "The gap in r²SCAN is typically 20 to 30% too narrow, by our tests."], "values": {"infrared_active_lines": 6, "strongest_line_cm-1": 2189, "its_intensity_km_per_mol": 1315, "total_intensity_km_per_mol": 1654, "highest_polar_longitudinal_frequency_cm-1": 2272, "lines": [{"frequency_cm-1": 128, "symmetry": "Bg", "relative_intensity": null, "raman_active": true, "kinetic_energy": "N 100%", "motion": "turns N₃ groups"}, {"frequency_cm-1": 166, "symmetry": "Ag", "relative_intensity": null, "raman_active": true, "kinetic_energy": "N 100%", "motion": "turns N₃ groups"}, {"frequency_cm-1": 189, "symmetry": "Au (∥ b)", "relative_intensity": 5, "raman_active": false, "kinetic_energy": "Na 65%, N 35%"}, {"frequency_cm-1": 190, "symmetry": "Bu (⊥ b)", "relative_intensity": 6, "raman_active": false, "kinetic_energy": "Na 65%, N 35%"}, {"frequency_cm-1": 223, "symmetry": "Bu (⊥ b)", "relative_intensity": 13, "raman_active": false, "kinetic_energy": "Na 65%, N 35%"}, {"frequency_cm-1": 655, "symmetry": "Bu (⊥ b)", "relative_intensity": 1, "raman_active": false, "kinetic_energy": "N 100%", "motion": "bends N₃ groups"}, {"frequency_cm-1": 656, "symmetry": "Au (∥ b)", "relative_intensity": 1, "raman_active": false, "kinetic_energy": "N 100%", "motion": "bends N₃ groups"}, {"frequency_cm-1": 1396, "symmetry": "Ag", "relative_intensity": null, "raman_active": true, "kinetic_energy": "N 100%", "motion": "stretches N–N symmetrically"}, {"frequency_cm-1": 2189, "symmetry": "Bu (⊥ b)", "relative_intensity": 100, "raman_active": false, "kinetic_energy": "N 100%", "motion": "stretches N–N antisymmetrically"}]}, "structure": {"cell": {"a": 6.126, "b": 3.651, "c": 5.2, "beta": 105.74}, "sites": [["Na", "2a", 0, 0, 0], ["N", "2d", 0, 0.5, 0.5], ["N", "4i", 0.3941, 0, 0.2753]], "relaxed_in": "r²SCAN", "starting_structure": "a calculated one from the Materials Project"}, "ground_state": {"method": "r²SCAN", "program": "dft", "energy_above_hull_meV_per_atom": 0, "magnetic_order": "none"}, "notes_on_the_results": {"notes": ["By symmetry, the optical modes are 2Ag + Bg, seen in Raman spectra alone; and 2Au + 4Bu, seen in infrared spectra alone.", "The Born charges, as means over directions and each element's atoms, are 1.19 for Na and −0.40 for N. A line's dipole needn't follow from the mean Born charges, since their principal values run from 1.02 to 1.53 for Na and from −2.30 to 3.07 for N."]}, "run_times": {"this_property": ["r²SCAN DFPT Γ-point phonons, permittivity and Born charges with their ground state (4 atoms, 192 k-points, further k-points of its own for the field's response): 10 s on 16 vCPUs (Intel Xeon)."]}}